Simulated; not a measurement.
{"formula": "BaZrGeO5", "space_group": "C2/c", "property": "dielectric response", "method": {"name": "r²SCAN perturbation theory, at 0 K", "program": "dft", "known_error": "In our tests against measurements, in r²SCAN, electronic permittivities under 5, in transition metals' compounds, were typically 10% off (4 crystals), and static ones under 20 were 4% off (85, mostly measured at room temperature)."}, "notes": ["The indices and the reflectance, at normal incidence, hold well below the gap and above the vibrations, and the polarisability is by Clausius and Mossotti's relation. A single permittivity is a mean over directions, and the single index and the reflectance follow from the mean electronic permittivity. The principal indices are listed lowest first, and the birefringence is their spread.", "Tensors have x along a and y in the plane of a and b, and a Born tensor is that of the atom at its site's listed position, with a row for each direction of the field. An element's sites are numbered in the structure's order.", "The listed frequencies are harmonic, at Γ and transverse, with each degenerate set given once. Stability away from Γ wasn't calculated.", "The remaining notes are on the crystal's structure and ground state.", "The gap in r²SCAN is typically 20 to 30% too narrow, by our tests."], "values": {"static_permittivity": 19.8, "electronic_permittivity": 3.7, "ionic_permittivity": 16.1, "refractive_index": 1.92, "principal_refractive_indices": [1.88, 1.931, 1.96], "birefringence": 0.08, "reflectance_below_the_gap": 0.1, "electronic_polarisability_Å3_per_formula_unit": 13.6, "static_permittivity_tensor": [[27.7, 0, -3.0], [0, 13.2, 0], [-3.0, 0, 18.6]], "electronic_permittivity_tensor": [[3.54, 0, -0.06], [0, 3.73, 0], [-0.06, 0, 3.83]], "born_charges_e": [{"site": "Ba", "mean": 2.67, "tensor": [[2.63, 0, 0.17], [0, 3.03, 0], [0.16, 0, 2.37]]}, {"site": "Zr", "mean": 5.72, "tensor": [[5.2, 0.32, -0.75], [0.43, 5.21, 0.27], [-0.16, 0.67, 6.75]]}, {"site": "Ge", "mean": 3.55, "tensor": [[3.36, 0, 0.42], [0, 3.89, 0], [-0.14, 0, 3.38]]}, {"site": "O1", "mean": -2.92, "tensor": [[-1.85, 0, 1.5], [0, -2.18, 0], [1.38, 0, -4.73]]}, {"site": "O2", "mean": -2.24, "tensor": [[-1.94, 0.32, 0.17], [0.22, -2.76, -0.69], [0.18, -0.71, -2.03]]}, {"site": "O3", "mean": -2.27, "tensor": [[-2.74, -0.68, -0.84], [-0.72, -2.21, -0.35], [-0.8, -0.39, -1.85]]}], "infrared_active_frequencies_cm-1": [46, 116, 124, 139, 168, 181, 197, 217, 230, 240, 256, 262, 290, 345, 349, 383, 391, 406, 459, 498, 652, 671, 679, 769], "permittivity_that_each_adds": [4.33, 1.61, 0.09, 0.82, 0.59, 0.18, 0.6, 1.92, 0.32, 0.67, 1.25, 0.4, 0.08, 0.37, 0.61, 0.11, 0.05, 0.38, 0.09, 0.94, 0.3, 0.29, 0.15, 0.0], "other_optical_frequencies_cm-1": [46, 78, 122, 128, 197, 197, 219, 246, 251, 297, 321, 365, 395, 408, 435, 466, 667, 678, 694, 794, 844], "highest_polar_longitudinal_frequency_cm-1": 795}, "structure": {"cell": {"a": 7.156, "b": 9.597, "c": 7.636, "beta": 113.46}, "sites": [["Ba", "4e", 0, 0.332, 0.25], ["Zr", "4a", 0, 0, 0], ["Ge", "4e", 0, 0.687, 0.25], ["O", "4e", 0, 0.0661, 0.25], ["O", "8f", 0.0914, 0.207, 0.6117], ["O", "8f", 0.1903, 0.425, 0.9054]], "relaxed_in": "r²SCAN", "starting_structure": "a calculated one from the Alexandria database"}, "ground_state": {"method": "r²SCAN", "program": "dft", "energy_above_hull_meV_per_atom": 13, "magnetic_order": "none"}, "notes_on_the_results": {"notes": ["Of the 16.1 that the ions add to the mean permittivity, 4.33 comes from the vibration at 46 cm⁻¹ (kinetic energy 54% Ba, 21% O and 20% Zr), 1.92 from that at 217 cm⁻¹ (64% Zr and 26% O) and 1.61 from that at 116 cm⁻¹ (49% O and 38% Ba). The polar vibrations' mean frequency, weighted by what each adds and taken over inverse squares, is 83 cm⁻¹.", "The lowest optical vibration's kinetic energy is 81% Ba and 11% O, and the highest one's 95% O.", "The structure's symmetry forbids piezoelectricity."]}, "run_times": {"this_property": ["r²SCAN DFPT Γ-point phonons, permittivity and Born charges with their ground state (16 atoms, 45 k-points, further k-points of its own for the field's response): 39 s on 16 vCPUs (AMD EPYC)."]}}